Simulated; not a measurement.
{"material": "amorphous Hf₀.₆Ga₀.₄O₁.₃₁N₀.₃₃ on SiGe₃", "family": "amorphous insulators on silicon, germanium and other cubic channels", "design": {"channel": "SiGe3", "host": "Hf", "guest": "Ga", "share": 0.4, "nitrogen": 0.2}, "what": "one periodic stack of amorphous Hf₀.₆Ga₀.₄O₁.₃₁N₀.₃₃ and SiGe₃(001), with two interfaces", "formula": "Ga20Hf30Ge64N20O76Si24", "method": "A stack is periodic, with two abrupt interfaces on SiGe₃(001), and has no native oxide, interlayer, hydrogen or fixed charge. The insulator has just enough extra anions to take the electrons of the faces' cut bonds. The channel is an unstrained, ordered cell of eight atoms, and not a random alloy. The insulator was melted and quenched between the faces by the learned potential PET-MAD, with every mass set to 25 u, under restraints that keep the channel whole, its back bonds free of anions, the anions apart and the film unpolarised. Then r²SCAN relaxed it for up to about eight steps at one k-point, with the channel's inner planes held, and lined up the two sides by the potentials at their atoms. The insulator's edges are medians over 6 cells of the glass alone, which PET-MAD quenched and r²SCAN relaxed. They are from PBE0 with 1/ε∞ of exact exchange, in one snapshot of PET-MAD's zero-point and 300 K vibrations. The channel's edges are HSE06's at r²SCAN's lattice, with the valence edge raised as spin–orbit coupling raises r²SCAN's. The code is our DFT code, but for the channel's lattice and spin–orbit shift and the glass's ε∞, which are VASP's.", "check_against_measurements": {"summary": "This method failed its check, against internal photoemission from one group on 12 channels and photoemission from seven groups on silicon. Between channels, a change in the insulator's conduction edge over the channel's valence edge was 0.68 eV off (root mean square), where 0.5 was allowed and predicting no change gives 0.70. A change of insulator was 0.69 eV off for electrons, against 0.64, and 0.87 for holes, against 0.92. Without silica, both were about twice as far off as predicting no change. Against internal photoemission, the conduction edges of insulators other than silica lay 0.5 eV too low on silicon, on average, and 0.5 eV too high on germanium. Barriers for holes were 0.7 eV too high on average, and Al₂O₃'s and HfO₂'s on silicon 0.9 to 2.3 eV too high. Nine of the alloy channels weren't compared, SiGe among them. The channel's gap, which the barrier for electrons subtracts, is unchecked, as are the density, the permittivity and the bonds.", "properties": {}}, "caveats": ["The potential feels no long-range field, and it sets where the ions near the interface end up, and so the interface's dipole. Melting eight pairs again in r²SCAN moved their mean barriers by up to 0.7 eV, and the standard errors leave that out.", "A stack has a gap if r²SCAN gives it over 0.3 eV at its one k-point. The others are averaged in, and the mean is unsound if they are the majority.", "By our own rule, a cell is partly crystallised if its cations' strongest Bragg peak is over half a perfect crystal's. Glassy ones have 0.15 to 0.4 of it, and some lie between.", "The hybrid's gaps of these glasses can miss those of real films by about 2 eV either way. Silica's is 9.9 eV against a measured 8.9 (Afanas'ev and Stesmans, 2000)."], "this_stack": {"electron_barrier_ev": 2.072, "hole_barrier_ev": 1.872, "r2scan_gap_at_one_k_point_ev": 0.364}, "mean_of_all_stacks": {"electron_barrier_ev": 1.472, "hole_barrier_ev": 2.472, "percent_with_a_gap": 80.0}, "partly_crystallised": false, "strongest_bragg_peak_of_the_cations": 0.216, "mean_atom_of_the_channel_faces": {"bonds_to_insulator_anions": 1.812, "bonds_to_insulator_cations": 0.0, "bonds_along_the_face": 0.0, "share_with_under_four_bonds": 0.188}, "largest_force_left_ev_angstrom": 0.063, "quench_ps": 14.1, "structure_from_learned_potential": {"lattice_angstrom": [[11.229, 0.0, 0.0], [0.0, 11.229, 0.0], [0.0, 0.0, 31.507]], "sites_fractional": [["Ge", 0.9665, 0.9696, 0.4486], ["Ge", 0.2556, 0.243, 0.4583], ["Ge", 0.0251, 0.5106, 0.4281], ["Ge", 0.2264, 0.7213, 0.448], ["Ge", 0.5365, 0.0306, 0.4387], ["Ge", 0.757, 0.242, 0.4462], ["Ge", 0.4826, 0.457, 0.4456], ["Ge", 0.7749, 0.7623, 0.4388], ["Ge", 0.3738, 0.1338, 0.401], ["Ge", 0.375, 0.6152, 0.404], ["Ge", 0.8812, 0.1188, 0.3999], ["Ge", 0.8758, 0.6252, 0.392], ["Si", 0.1462, 0.3569, 0.4001], ["Si", 0.1276, 0.8788, 0.4045], ["Si", 0.6326, 0.3682, 0.3997], ["Si", 0.6325, 0.8756, 0.3977], ["Si", 0.2519, 0.9997, 0.3591], ["Si", 0.2504, 0.4983, 0.3571], ["Si", 0.7517, 0.0009, 0.3555], ["Si", 0.7455, 0.4956, 0.3554], ["Ge", 0.0046, 0.2503, 0.3572], ["Ge", 0.011, 0.7587, 0.3555], ["Ge", 0.5028, 0.2516, 0.3556], ["Ge", 0.4989, 0.7486, 0.3585], ["Ge", 0.1264, 0.1236, 0.3119], ["Ge", 0.3736, 0.3764, 0.3119], ["Ge", 0.1264, 0.6236, 0.3119], ["Ge", 0.3736, 0.8764, 0.3119], ["Ge", 0.6264, 0.1236, 0.3119], ["Ge", 0.8736, 0.3764, 0.3119], ["Ge", 0.6264, 0.6236, 0.3119], ["Ge", 0.8736, 0.8764, 0.3119], ["Ge", 0.0014, 0.9986, 0.2663], ["Ge", 0.2486, 0.2514, 0.2663], ["Ge", 0.0014, 0.4986, 0.2663], ["Ge", 0.2486, 0.7514, 0.2663], ["Ge", 0.5014, 0.9986, 0.2663], ["Ge", 0.7486, 0.2514, 0.2663], ["Ge", 0.5014, 0.4986, 0.2663], ["Ge", 0.7486, 0.7514, 0.2663], ["Ge", 0.3736, 0.1236, 0.2218], ["Ge", 0.3736, 0.6236, 0.2218], ["Ge", 0.8736, 0.1236, 0.2218], ["Ge", 0.8736, 0.6236, 0.2218], ["Si", 0.1264, 0.3764, 0.2218], ["Si", 0.1264, 0.8764, 0.2218], ["Si", 0.6264, 0.3764, 0.2218], ["Si", 0.6264, 0.8764, 0.2218], ["Si", 0.2486, 0.9986, 0.1782], ["Si", 0.2486, 0.4986, 0.1782], ["Si", 0.7486, 0.9986, 0.1782], ["Si", 0.7486, 0.4986, 0.1782], ["Ge", 0.0014, 0.2514, 0.1782], ["Ge", 0.0014, 0.7514, 0.1782], ["Ge", 0.5014, 0.2514, 0.1782], ["Ge", 0.5014, 0.7514, 0.1782], ["Ge", 0.1264, 0.1236, 0.1337], ["Ge", 0.3736, 0.3764, 0.1337], ["Ge", 0.1264, 0.6236, 0.1337], ["Ge", 0.3736, 0.8764, 0.1337], ["Ge", 0.6264, 0.1236, 0.1337], ["Ge", 0.8736, 0.3764, 0.1337], ["Ge", 0.6264, 0.6236, 0.1337], ["Ge", 0.8736, 0.8764, 0.1337], ["Ge", 0.9968, 0.004, 0.0875], ["Ge", 0.2532, 0.2435, 0.0868], ["Ge", 0.0062, 0.497, 0.0856], ["Ge", 0.2462, 0.7479, 0.0886], ["Ge", 0.5006, 0.0085, 0.085], ["Ge", 0.7424, 0.2518, 0.0842], ["Ge", 0.5015, 0.5003, 0.0849], ["Ge", 0.7507, 0.7457, 0.0858], ["Ge", 0.3789, 0.1371, 0.0353], ["Ge", 0.3574, 0.6149, 0.0413], ["Ge", 0.8628, 0.1141, 0.0392], ["Ge", 0.8794, 0.6181, 0.0389], ["Si", 0.1315, 0.3641, 0.042], ["Si", 0.128, 0.8809, 0.0473], ["Si", 0.6204, 0.3775, 0.0366], ["Si", 0.6302, 0.881, 0.0432], ["Si", 0.2597, 0.9812, 0.0006], ["Si", 0.2511, 0.4696, 0.9915], ["Si", 0.7666, 0.9678, 0.9908], ["Si", 0.7773, 0.4693, 0.9942], ["Ge", 0.9794, 0.2604, 0.9976], ["Ge", 0.9904, 0.7801, 0.9996], ["Ge", 0.4752, 0.2925, 0.9773], ["Ge", 0.4597, 0.7867, 0.0085], ["O", 0.3046, 0.906, 0.6579], ["Ga", 0.1081, 0.536, 0.6798], ["Hf", 0.3786, 0.0484, 0.8585], ["Hf", 0.6834, 0.5806, 0.5245], ["O", 0.0119, 0.2176, 0.8641], ["O", 0.3377, 0.2974, 0.7298], ["O", 0.6889, 0.0291, 0.9534], ["Hf", 0.4412, 0.3686, 0.5436], ["Ga", 0.0223, 0.9802, 0.5447], ["O", 0.725, 0.9945, 0.8518], ["O", 0.665, 0.084, 0.6296], ["O", 0.8169, 0.0384, 0.7045], ["O", 0.1166, 0.0917, 0.5733], ["O", 0.0326, 0.9151, 0.7326], ["Ga", 0.6275, 0.9812, 0.9021], ["Hf", 0.994, 0.1483, 0.6152], ["Ga", 0.5024, 0.0603, 0.5337], ["O", 0.2195, 0.2866, 0.8034], ["N", 0.8789, 0.8773, 0.9724], ["Ga", 0.7515, 0.0658, 0.5814], ["Hf", 0.963, 0.0902, 0.7357], ["O", 0.658, 0.9834, 0.5442], ["Hf", 0.643, 0.8246, 0.8287], ["N", 0.3399, 0.8172, 0.7794], ["N", 0.2599, 0.1737, 0.6447], ["N", 0.3629, 0.4161, 0.9594], ["Hf", 0.8706, 0.0892, 0.8402], ["O", 0.1113, 0.6091, 0.4587], ["Hf", 0.4962, 0.2462, 0.7648], ["Hf", 0.4451, 0.9346, 0.7494], ["O", 0.9503, 0.7066, 0.8835], ["Hf", 0.8567, 0.5963, 0.842], ["O", 0.5523, 0.6797, 0.8014], ["Ga", 0.6126, 0.245, 0.8656], ["O", 0.7185, 0.3346, 0.6425], ["Hf", 0.7662, 0.3544, 0.7834], ["Ga", 0.2067, 0.0366, 0.6748], ["N", 0.2581, 0.1667, 0.8825], ["O", 0.806, 0.7608, 0.8109], ["O", 0.2744, 0.7363, 0.4998], ["O", 0.692, 0.6384, 0.8616], ["O", 0.7568, 0.8537, 0.6548], ["O", 0.4879, 0.8236, 0.6991], ["N", 0.039, 0.0304, 0.6643], ["Ga", 0.0516, 0.5841, 0.7732], ["O", 0.5544, 0.7108, 0.5306], ["O", 0.9042, 0.9986, 0.589], ["Hf", 0.8856, 0.6265, 0.6025], ["O", 0.909, 0.2263, 0.6703], ["N", 0.1143, 0.4804, 0.7361], ["O", 0.834, 0.2051, 0.5768], ["Hf", 0.9271, 0.8772, 0.6721], ["N", 0.2967, 0.7459, 0.5993], ["Hf", 0.3682, 0.8048, 0.9152], ["Ga", 0.5268, 0.5191, 0.73], ["N", 0.3776, 0.0257, 0.5691], ["Ga", 0.17, 0.2892, 0.8583], ["O", 0.5109, 0.7366, 0.9573], ["Hf", 0.3414, 0.326, 0.6635], ["Hf", 0.0917, 0.6027, 0.9117], ["O", 0.5497, 0.4733, 0.4959], ["O", 0.2666, 0.0055, 0.7315], ["Ga", 0.8736, 0.3351, 0.5457], ["O", 0.7837, 0.3915, 0.7204], ["O", 0.5736, 0.1632, 0.718], ["O", 0.8272, 0.3181, 0.4885], ["Ga", 0.2412, 0.1273, 0.7779], ["O", 0.2664, 0.6532, 0.902], ["N", 0.2096, 0.4415, 0.6452], ["O", 0.7234, 0.5474, 0.9544], ["O", 0.5609, 0.5023, 0.5712], ["O", 0.3793, 0.5359, 0.8257], ["O", 0.1677, 0.0375, 0.9666], ["Hf", 0.1246, 0.0684, 0.9076], ["O", 0.1156, 0.189, 0.7397], ["O", 0.6526, 0.6182, 0.7114], ["O", 0.7212, 0.6375, 0.4676], ["O", 0.7303, 0.8229, 0.9051], ["O", 0.3706, 0.3622, 0.4711], ["O", 0.4692, 0.6126, 0.6436], ["Ga", 0.3879, 0.6617, 0.7868], ["O", 0.0693, 0.8307, 0.5431], ["N", 0.8697, 0.3655, 0.9719], ["N", 0.0661, 0.7334, 0.7949], ["O", 0.497, 0.6018, 0.8936], ["Ga", 0.1822, 0.3424, 0.7504], ["O", 0.311, 0.5315, 0.5559], ["O", 0.9099, 0.9863, 0.7903], ["O", 0.2578, 0.9317, 0.8918], ["Hf", 0.1788, 0.7062, 0.553], ["O", 0.4717, 0.9779, 0.4844], ["Hf", 0.446, 0.655, 0.5797], ["O", 0.9682, 0.7605, 0.6282], ["O", 0.9554, 0.4819, 0.8852], ["Ga", 0.8658, 0.3807, 0.6666], ["O", 0.0191, 0.3259, 0.5794], ["Hf", 0.6211, 0.7524, 0.6613], ["Hf", 0.5911, 0.456, 0.6343], ["Ga", 0.8992, 0.8454, 0.9124], ["Ga", 0.3845, 0.9009, 0.6049], ["O", 0.1369, 0.5176, 0.9643], ["Ga", 0.9236, 0.8207, 0.776], ["Hf", 0.3608, 0.482, 0.8937], ["O", 0.7154, 0.6015, 0.6319], ["O", 0.7746, 0.7182, 0.5591], ["Hf", 0.7141, 0.1663, 0.6784], ["N", 0.3519, 0.8794, 0.9773], ["O", 0.7458, 0.4381, 0.8398], ["O", 0.1886, 0.4417, 0.8795], ["O", 0.5057, 0.407, 0.687], ["N", 0.5011, 0.8794, 0.8773], ["O", 0.2749, 0.2948, 0.5573], ["N", 0.8848, 0.5331, 0.7803], ["Hf", 0.9085, 0.3203, 0.9077], ["O", 0.5228, 0.2229, 0.5327], ["O", 0.1658, 0.014, 0.8126], ["Hf", 0.6417, 0.6722, 0.9226], ["O", 0.1702, 0.689, 0.6859], ["O", 0.3897, 0.6086, 0.7298], ["O", 0.8817, 0.7513, 0.7217], ["O", 0.0611, 0.5765, 0.5732], ["N", 0.5363, 0.8128, 0.6064], ["O", 0.7754, 0.2248, 0.8815], ["N", 0.8696, 0.8572, 0.4672], ["O", 0.5954, 0.9149, 0.7794], ["Hf", 0.17, 0.8751, 0.7751], ["Hf", 0.1684, 0.4276, 0.5839], ["N", 0.4071, 0.1007, 0.794], ["O", 0.6476, 0.1322, 0.4592], ["O", 0.82, 0.4883, 0.5554], ["O", 0.5062, 0.3741, 0.8708], ["O", 0.0231, 0.2143, 0.9432], ["O", 0.8757, 0.2085, 0.7829], ["O", 0.9645, 0.9839, 0.8852], ["Hf", 0.5687, 0.519, 0.8331], ["Ga", 0.6466, 0.8261, 0.5617], ["Hf", 0.8255, 0.5817, 0.7196], ["N", 0.577, 0.4218, 0.7748], ["Hf", 0.3315, 0.7264, 0.6717], ["O", 0.6405, 0.2259, 0.8074], ["O", 0.0634, 0.7434, 0.9509], ["N", 0.9351, 0.5309, 0.6636], ["Ga", 0.2742, 0.1421, 0.5858], ["O", 0.5281, 0.1178, 0.8863], ["O", 0.4533, 0.3474, 0.6113], ["O", 0.0121, 0.0521, 0.4929]]}, "structure_after_r2scan": {"lattice_angstrom": [[11.229, 0.0, 0.0], [0.0, 11.229, 0.0], [0.0, 0.0, 31.507]], "sites_fractional": [["Ge", 0.9686, 0.9705, 0.452], ["Ge", 0.2552, 0.2475, 0.4614], ["Ge", 0.0294, 0.516, 0.4278], ["Ge", 0.2295, 0.7241, 0.4501], ["Ge", 0.5352, 0.0316, 0.4426], ["Ge", 0.7547, 0.2431, 0.4504], ["Ge", 0.4824, 0.4582, 0.449], ["Ge", 0.7773, 0.7618, 0.4415], ["Ge", 0.3724, 0.1353, 0.4028], ["Ge", 0.3772, 0.6169, 0.4056], ["Ge", 0.8809, 0.1214, 0.4024], ["Ge", 0.8747, 0.6256, 0.3924], ["Si", 0.1478, 0.3569, 0.401], ["Si", 0.1289, 0.8797, 0.4057], ["Si", 0.6318, 0.37, 0.4022], ["Si", 0.632, 0.8774, 0.4004], ["Si", 0.2528, 0.0011, 0.3595], ["Si", 0.251, 0.5002, 0.3582], ["Si", 0.7522, 0.0012, 0.3575], ["Si", 0.7448, 0.4953, 0.356], ["Ge", 0.0042, 0.2507, 0.3578], ["Ge", 0.0121, 0.7596, 0.3566], ["Ge", 0.5032, 0.2507, 0.3573], ["Ge", 0.5014, 0.7504, 0.3592], ["Ge", 0.1264, 0.1236, 0.3119], ["Ge", 0.3736, 0.3764, 0.3119], ["Ge", 0.1264, 0.6236, 0.3119], ["Ge", 0.3736, 0.8764, 0.3119], ["Ge", 0.6264, 0.1236, 0.3119], ["Ge", 0.8736, 0.3764, 0.3119], ["Ge", 0.6264, 0.6236, 0.3119], ["Ge", 0.8736, 0.8764, 0.3119], ["Ge", 0.0014, 0.9986, 0.2663], ["Ge", 0.2486, 0.2514, 0.2663], ["Ge", 0.0014, 0.4986, 0.2663], ["Ge", 0.2486, 0.7514, 0.2663], ["Ge", 0.5014, 0.9986, 0.2663], ["Ge", 0.7486, 0.2514, 0.2663], ["Ge", 0.5014, 0.4986, 0.2663], ["Ge", 0.7486, 0.7514, 0.2663], ["Ge", 0.3736, 0.1236, 0.2218], ["Ge", 0.3736, 0.6236, 0.2218], ["Ge", 0.8736, 0.1236, 0.2218], ["Ge", 0.8736, 0.6236, 0.2218], ["Si", 0.1264, 0.3764, 0.2218], ["Si", 0.1264, 0.8764, 0.2218], ["Si", 0.6264, 0.3764, 0.2218], ["Si", 0.6264, 0.8764, 0.2218], ["Si", 0.2486, 0.9986, 0.1782], ["Si", 0.2486, 0.4986, 0.1782], ["Si", 0.7486, 0.9986, 0.1782], ["Si", 0.7486, 0.4986, 0.1782], ["Ge", 0.0014, 0.2514, 0.1782], ["Ge", 0.0014, 0.7514, 0.1782], ["Ge", 0.5014, 0.2514, 0.1782], ["Ge", 0.5014, 0.7514, 0.1782], ["Ge", 0.1264, 0.1236, 0.1337], ["Ge", 0.3736, 0.3764, 0.1337], ["Ge", 0.1264, 0.6236, 0.1337], ["Ge", 0.3736, 0.8764, 0.1337], ["Ge", 0.6264, 0.1236, 0.1337], ["Ge", 0.8736, 0.3764, 0.1337], ["Ge", 0.6264, 0.6236, 0.1337], ["Ge", 0.8736, 0.8764, 0.1337], ["Ge", 0.9924, 0.0087, 0.0889], ["Ge", 0.2472, 0.2499, 0.0884], ["Ge", 0.0026, 0.5006, 0.0874], ["Ge", 0.2433, 0.7508, 0.0898], ["Ge", 0.501, 0.0083, 0.0867], ["Ge", 0.7432, 0.2516, 0.0854], ["Ge", 0.494, 0.5053, 0.0855], ["Ge", 0.7478, 0.7484, 0.0868], ["Ge", 0.3679, 0.1301, 0.0395], ["Ge", 0.3511, 0.6211, 0.0408], ["Ge", 0.8616, 0.118, 0.0388], ["Ge", 0.8794, 0.6251, 0.0409], ["Si", 0.123, 0.3686, 0.0441], ["Si", 0.1213, 0.8835, 0.0501], ["Si", 0.6278, 0.3876, 0.0398], ["Si", 0.6276, 0.8822, 0.0437], ["Si", 0.2473, 0.9828, 0.0033], ["Si", 0.243, 0.472, 0.9957], ["Si", 0.7621, 0.9721, 0.9928], ["Si", 0.7781, 0.4819, 0.9966], ["Ge", 0.9737, 0.2693, 0.9987], ["Ge", 0.9872, 0.7867, 0.0016], ["Ge", 0.4535, 0.3095, 0.0003], ["Ge", 0.4546, 0.7929, 0.0104], ["O", 0.303, 0.9114, 0.662], ["Ga", 0.1091, 0.5417, 0.6835], ["Hf", 0.3661, 0.0578, 0.8609], ["Hf", 0.6836, 0.5832, 0.5284], ["O", 0.0034, 0.2331, 0.8653], ["O", 0.3368, 0.306, 0.7332], ["O", 0.6828, 0.0371, 0.9567], ["Hf", 0.4411, 0.3729, 0.5477], ["Ga", 0.0206, 0.9834, 0.5491], ["O", 0.7163, 0.0101, 0.8543], ["O", 0.6612, 0.0858, 0.633], ["O", 0.8137, 0.0416, 0.7075], ["O", 0.1147, 0.0945, 0.5781], ["O", 0.0319, 0.9256, 0.7367], ["Ga", 0.6178, 0.9954, 0.9045], ["Hf", 0.9922, 0.154, 0.6192], ["Ga", 0.5018, 0.0656, 0.5377], ["O", 0.2228, 0.2976, 0.8074], ["N", 0.8745, 0.8813, 0.9741], ["Ga", 0.7505, 0.0667, 0.5855], ["Hf", 0.9624, 0.1022, 0.7363], ["O", 0.6571, 0.9864, 0.5478], ["Hf", 0.6387, 0.8382, 0.8317], ["N", 0.3384, 0.8278, 0.7815], ["N", 0.2578, 0.1808, 0.6487], ["N", 0.3627, 0.4101, 0.9697], ["Hf", 0.8606, 0.1065, 0.8408], ["O", 0.1097, 0.6167, 0.4589], ["Hf", 0.4976, 0.2544, 0.7673], ["Hf", 0.4432, 0.9455, 0.7506], ["O", 0.9474, 0.7222, 0.8889], ["Hf", 0.8581, 0.6135, 0.8438], ["O", 0.5465, 0.6904, 0.8076], ["Ga", 0.6063, 0.2519, 0.8666], ["O", 0.7189, 0.3359, 0.6457], ["Hf", 0.7678, 0.3715, 0.7846], ["Ga", 0.2058, 0.0424, 0.678], ["N", 0.2503, 0.1775, 0.8883], ["O", 0.8042, 0.7795, 0.8152], ["O", 0.2711, 0.7402, 0.5026], ["O", 0.6944, 0.6504, 0.8652], ["O", 0.7545, 0.8569, 0.6591], ["O", 0.4865, 0.8314, 0.7023], ["N", 0.0377, 0.0394, 0.6695], ["Ga", 0.0459, 0.5983, 0.7746], ["O", 0.5535, 0.7128, 0.5341], ["O", 0.9034, 0.0011, 0.5947], ["Hf", 0.8895, 0.6294, 0.6067], ["O", 0.9072, 0.2303, 0.6764], ["N", 0.1184, 0.4924, 0.7406], ["O", 0.8333, 0.2066, 0.5816], ["Hf", 0.9245, 0.8841, 0.6757], ["N", 0.2949, 0.7498, 0.6029], ["Hf", 0.3611, 0.8166, 0.9179], ["Ga", 0.5268, 0.5272, 0.733], ["N", 0.379, 0.0331, 0.5741], ["Ga", 0.1639, 0.2966, 0.861], ["O", 0.5055, 0.7482, 0.9586], ["Hf", 0.3419, 0.3312, 0.6671], ["Hf", 0.09, 0.6133, 0.9145], ["O", 0.5488, 0.4772, 0.4995], ["O", 0.2651, 0.0161, 0.7354], ["Ga", 0.8717, 0.3372, 0.5507], ["O", 0.7788, 0.4068, 0.7218], ["O", 0.571, 0.1665, 0.7208], ["O", 0.8227, 0.3163, 0.4937], ["Ga", 0.2436, 0.1385, 0.7802], ["O", 0.2657, 0.6615, 0.9038], ["N", 0.2137, 0.45, 0.6488], ["O", 0.7187, 0.5637, 0.9594], ["O", 0.5629, 0.5071, 0.5754], ["O", 0.3743, 0.5468, 0.8283], ["O", 0.155, 0.046, 0.9713], ["Hf", 0.1169, 0.0772, 0.9114], ["O", 0.1138, 0.1996, 0.7451], ["O", 0.6478, 0.6356, 0.7182], ["O", 0.726, 0.6406, 0.4721], ["O", 0.7196, 0.8382, 0.9072], ["O", 0.371, 0.3646, 0.4744], ["O", 0.4706, 0.617, 0.647], ["Ga", 0.3881, 0.6731, 0.7881], ["O", 0.0657, 0.8332, 0.5489], ["N", 0.8664, 0.3769, 0.974], ["N", 0.061, 0.7448, 0.7997], ["O", 0.4989, 0.6045, 0.8971], ["Ga", 0.1826, 0.3532, 0.7546], ["O", 0.3106, 0.5349, 0.5597], ["O", 0.9118, 0.0016, 0.7936], ["O", 0.2476, 0.9421, 0.8978], ["Hf", 0.1776, 0.7098, 0.5563], ["O", 0.4683, 0.9833, 0.4886], ["Hf", 0.4445, 0.6572, 0.5832], ["O", 0.9668, 0.7645, 0.6329], ["O", 0.9521, 0.4981, 0.888], ["Ga", 0.8658, 0.3854, 0.6696], ["O", 0.017, 0.3307, 0.5859], ["Hf", 0.6176, 0.7586, 0.6651], ["Hf", 0.5932, 0.4594, 0.638], ["Ga", 0.8869, 0.8624, 0.9128], ["Ga", 0.3823, 0.9048, 0.6084], ["O", 0.1373, 0.5164, 0.965], ["Ga", 0.9215, 0.835, 0.7789], ["Hf", 0.3559, 0.4956, 0.8887], ["O", 0.7216, 0.6012, 0.6418], ["O", 0.7689, 0.7181, 0.5656], ["Hf", 0.7115, 0.1685, 0.6813], ["N", 0.3448, 0.8861, 0.981], ["O", 0.7489, 0.4519, 0.8425], ["O", 0.1832, 0.4496, 0.8825], ["O", 0.5092, 0.4115, 0.6911], ["N", 0.4906, 0.8939, 0.8801], ["O", 0.2743, 0.2995, 0.5613], ["N", 0.8789, 0.548, 0.7812], ["Hf", 0.903, 0.3343, 0.9084], ["O", 0.5235, 0.2278, 0.5372], ["O", 0.1827, 0.0217, 0.8191], ["Hf", 0.6382, 0.6832, 0.9251], ["O", 0.1691, 0.6964, 0.6903], ["O", 0.3887, 0.6156, 0.7325], ["O", 0.8832, 0.76, 0.7254], ["O", 0.0612, 0.5803, 0.5771], ["N", 0.5332, 0.8171, 0.6099], ["O", 0.7673, 0.239, 0.8855], ["N", 0.8719, 0.857, 0.4703], ["O", 0.5908, 0.9242, 0.782], ["Hf", 0.1687, 0.8858, 0.7795], ["Hf", 0.1684, 0.4327, 0.5879], ["N", 0.4081, 0.1143, 0.7977], ["O", 0.6472, 0.132, 0.4628], ["O", 0.8193, 0.4902, 0.5603], ["O", 0.5036, 0.3839, 0.872], ["O", 0.0157, 0.2243, 0.9448], ["O", 0.8719, 0.2233, 0.7841], ["O", 0.9538, 0.0012, 0.8877], ["Hf", 0.5749, 0.5285, 0.8366], ["Ga", 0.6429, 0.8292, 0.5651], ["Hf", 0.8204, 0.593, 0.7189], ["N", 0.5769, 0.4332, 0.7786], ["Hf", 0.3295, 0.7314, 0.6751], ["O", 0.6431, 0.2356, 0.8095], ["O", 0.0732, 0.7425, 0.9575], ["N", 0.9397, 0.5333, 0.6662], ["Ga", 0.2725, 0.1476, 0.5896], ["O", 0.5184, 0.1313, 0.8899], ["O", 0.4539, 0.3521, 0.6154], ["O", 0.0097, 0.0528, 0.4969]]}, "definitions": "The barrier for holes is the channel's valence edge less the insulator's, and that for electrons is the insulator's conduction edge less the channel's. By our own rule, the glass's valence edge passes over one filled level for every 20 anions, which in oxides usually puts it 0.2 to 0.7 eV under the highest, and with nitrogen can put it further. Its conduction edge passes over up to as many empty levels that are spread over fewer than ten atoms.", "run_times": ["r²SCAN and HSE06 on the channel's crystal in our DFT code (8 atoms): 227 s on 16 vCPUs (AMD EPYC).", "melt, quench and vibrations of the glass with PET-MAD, 6 runs (111 atoms): 2,566 to 2,817 s each on 4 vCPUs (AMD EPYC).", "r²SCAN relaxation of the glass in our DFT code, 6 runs (111 atoms): 269 to 563 s each on 16 vCPUs (Intel Xeon).", "levels of the glass in our DFT code, once with HSE06 and twice with dielectric-dependent PBE0, 6 runs (111 atoms): 562 to 1,971 s each on 16 vCPUs (AMD EPYC, Intel Xeon).", "melt and quench of the insulator on the channel with PET-MAD, 10 runs (234 atoms): 427 to 1,447 s each on 16 vCPUs (AMD EPYC, Intel Xeon).", "r²SCAN relaxation of the stack in our DFT code, 10 runs (234 atoms): 236 to 748 s each on 16 vCPUs (AMD EPYC, Intel Xeon)."]}